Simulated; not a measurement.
{"formula": "Cs2RhO3", "space_group": "Cmcm", "property": "refractive index and optical absorption", "method": {"name": "r²SCAN+rVV10 by independent particles, moved to HSE06's gap, without excitons, local fields, phonons or spin–orbit coupling", "program": "dft", "known_error": "We have no test on magnets, and in our tests on 54 other crystals with direct gaps over 1.2 eV, it missed the refractive index measured below the gap by 3% on average."}, "notes": ["The onsets share the error of HSE06's gap. In our one test on a magnet of a 4d or 5d metal HSE06's gap was about 2 eV wider than the measured one, and in 44 magnetic insulators of 3d metals it missed by 0.7 eV on average.", "Coordinates of k are in the reciprocal axes of the conventional cell.", "The remaining notes are on the crystal's structure and ground state.", "Without a U, the gap in r²SCAN+rVV10 of a compound with moments on an open d shell can be several times too narrow.", "r²SCAN+rVV10 can choose the wrong magnetic order, or give one to a crystal that really has none."], "caution": "Some of these results are doubtful; see the notes after them.", "structure": {"cell": {"a": 6.651, "b": 11.852, "c": 8.138}, "sites": [["Cs", "4a", 0, 0, 0], ["Cs", "4c", 0, 0.3266, 0.25], ["Rh", "4c", 0, 0.6674, 0.25], ["O", "4c", 0, 0.8198, 0.25], ["O", "8g", 0.2402, 0.6052, 0.25]], "relaxed_in": "r²SCAN+rVV10", "starting_structure": "a calculated one from the Alexandria database"}, "values": {"refractive_index_at_long_wavelengths": 1.83, "electronic_permittivity": 3.37, "refractive_index_at_589_nm": 2.34, "refractive_index_at_589_nm_by_polarisation": {"along a": 3.35, "along b": 1.95, "along c": 1.71}, "birefringence_at_long_wavelengths": 0.318, "birefringence_at_589_nm": 1.638, "abbe_number": null, "onset_of_direct_absorption_at_1_per_μm_eV": 2.1, "onset_above_band_gap_eV": 0.02, "onset_of_direct_absorption_at_10_per_μm_eV": 2.12, "direct_absorption_at_589_nm_per_μm": 5.9, "efficiency_of_an_ideal_solar_cell_0.5_μm_thick_by_direct_absorption_percent": 9.2}, "ground_state": {"method": "r²SCAN+rVV10", "program": "dft", "energy_above_hull_meV_per_atom": 120, "magnetic_order": "antiferromagnetic", "kind_of_order_is_decided_in_this_method": false}, "notes_on_the_results": {"notes": ["Every transition is moved up by 1.43 eV, which makes the least direct gap 2.10 eV, as in HSE06. That is also its band gap, to within 0.02 eV.", "The transition across r²SCAN+rVV10's least direct gap, at the zone-boundary point k = (0, 1, 0), is weak: its Kane energy 2|p|²/m is 0.01 eV, as a mean over polarisations (0.04 along a, 0.00 along b and 0.00 along c). No transition at that point up to 3.0 eV higher has a mean Kane energy of 1 eV. But absorption is strong just above that gap, so the transition across the least direct gap doesn't describe the edge.", "Some polarisation reaches 1 per μm at 2.10 eV, but from 2.22 to 2.40 eV none does, and only at 2.43 eV do they all. By axis, it is first reached at 2.10 eV along a, 2.43 eV along b and 2.40 eV along c. In between, the strongest absorption falls back to 0.00 per μm, at 2.30 eV.", "Up to 9 eV, the mean ε₂, smoothed by 0.1 eV, has 7 peaks, of which the lowest in energy and the most prominent are 0.94 at 2.1 eV, 3.8 at 5.0 eV, 6.0 at 6.7 eV and 3.3 at 8.5 eV.", "Light of 589 nm lies above the direct gap, so the index there is the real part of a complex one, which we haven't tested and which can change fast with the wavelength. The mean index doesn't rise from 656 nm to 486, where it is 1.94 and 1.81, so it has no Abbe number.", "The mean indices, the absorption, its onsets and the efficiency are from n and k averaged over the three principal polarisations, whose permittivities are the eigenvalues of the complex tensor. The electronic permittivity is the mean of those eigenvalues in the static limit, and so needn't be the mean index squared. At 589 nm the three polarisations have indices of 1.71, 1.95 and 3.35, and coefficients 4πk/λ of 0.15, 0.48 and 17 per μm. Where the polarisations differ much, a real film or powder can be far from their mean, depending on its grains' size and orientation.", "Sunlight (AM1.5G) offers 12.9 mA/cm² above the band gap of 2.08 eV, of which a film 500 nm thick on a mirror, with no reflection at its front, absorbs 5.7. With only the radiative loss of a perfect absorber with that gap, a film's efficiency would be 9.2%. That is as uncertain as the absorption near the edge.", "At photon energies where a polarisation has a negative ε₁ and an ε₂ under 0.05, it reflects light and hardly absorbs it, so its k counts as zero in the absorption, the onsets and the efficiency.", "The shift exceeds the gap that it corrects, so the strength of the absorption near the edge is uncertain. Where that absorption is strong, the index is uncertain too, even at long wavelengths. In a magnet one shift for all transitions is crude, and those within an ion's own shell, which colour many such crystals, are missing.", "The remaining notes are on the crystal's structure and ground state.", "The crystal's relaxation began in space group P6_3/mmc with 12 atoms in the primitive cell, and didn't keep that symmetry.", "Learned potentials relaxed some other structures of this formula and put them higher, and DFT didn't calculate them, so one may still be lower.", "Against the structure on which the magnetic orders were first compared, the lowest one's relaxation strains the crystal by up to 2.0% and shifts atoms by up to 0.19 Å.", "The ground state leaves out spin–orbit coupling, which is strong on Rh, and can change or remove the moments, and with them the order and any gap."]}, "run_times": {"this_property": ["HSE06 single point with band energies (12 atoms, 32 k-points, bands at 1 k-point, spin-polarised): 38 s on 16 vCPUs (Intel Xeon).", "r²SCAN+rVV10 single point with independent-particle optics (12 atoms, 144 k-points, 72-point k-mesh for the optics, 121 bands, k·p interpolation between the k-points, spin-polarised): 75 s on 16 vCPUs (Intel Xeon).", "r²SCAN+rVV10 single point with independent-particle optics (12 atoms, 144 k-points, 1 k-point for the optics, 29 empty bands, spin-polarised): 63 s on 16 vCPUs (Intel Xeon).", "Together these used 47 vCPU-minutes."]}}